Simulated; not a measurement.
{"series": "A molecule parts over two of the surface's atoms (the proton's relay: none; the surface: hydroxylated hexagonal La₂O₃(0001), with 10.0 OH per nm²; the atoms to which its halves are drawn: La and O)", "what_changes": "the etchant", "about": "These values are gathered from the members' own records, and the series may have further members that aren't given here. A pair of members is compared in the methods that have both. The methods disagree on it if two put it in opposite orders, each by more than any stated margin, and it's otherwise too close to tell if one is within that margin. Signs are counted likewise. A percentage is null where the mean size is within the margin. Agreement between methods doesn't show that they're right.", "quantities": [{"quantity": "the largest rise on the whole way from the reactants to the products, any desorption included, in eV", "methods_and_checks": ["Plane-wave PAW DFT on slabs in VASP 6.6.1, with no zero-point terms. A learned potential proposed the structures, r²SCAN+rVV10 converged them, and any other method is a single point on those. This sort of step hasn't been checked against measurements. Where 17 saddles from the same search were set against experiments, mostly for small molecules on silicon and metals, r²SCAN+rVV10's energy from the gas was off by 0.38 eV on average (70% of their mean size), and too low in 16. These checks, and any counts of repeated searches, are from calculations in our DFT code, another code. The quickest 26 of 28 steps that were searched afresh in both codes had the same sort of outcome, though in one a search found only a part of the path. Their r²SCAN+rVV10 barriers and other energies differed by a mean 0.018 eV (under 2%), and by at most 0.05 eV but for two reaction energies (0.13 and 0.28 eV), whose searches probably found different products. The other 2 weren't compared. RPBE has no dispersion term, so can put a state that dispersion binds, as it does a large adsorbed molecule, far too high. The methods' agreement is therefore also counted without it."], "members": [{"member": "HBr", "note": "No saddle was found. Its own record lists a doubt.", "r²SCAN+rVV10": 0.0}, {"member": "HCl", "note": "No saddle was found. Its own record lists a doubt.", "r²SCAN+rVV10": 0.0}, {"member": "HF", "note": "A path with no barrier was found. The rise from the adsorbed complex is unknown."}]}, {"quantity": "the reaction energy, in eV", "methods_and_checks": ["Plane-wave PAW DFT on slabs in VASP 6.6.1, with no zero-point terms. A learned potential proposed the structures, r²SCAN+rVV10 converged them, and any other method is a single point on those. This sort of step hasn't been checked against measurements. Where 17 saddles from the same search were set against experiments, mostly for small molecules on silicon and metals, r²SCAN+rVV10's energy from the gas was off by 0.38 eV on average (70% of their mean size), and too low in 16. These checks, and any counts of repeated searches, are from calculations in our DFT code, another code. The quickest 26 of 28 steps that were searched afresh in both codes had the same sort of outcome, though in one a search found only a part of the path. Their r²SCAN+rVV10 barriers and other energies differed by a mean 0.018 eV (under 2%), and by at most 0.05 eV but for two reaction energies (0.13 and 0.28 eV), whose searches probably found different products. The other 2 weren't compared. RPBE has no dispersion term, so can put a state that dispersion binds, as it does a large adsorbed molecule, far too high. The methods' agreement is therefore also counted without it."], "members": [{"member": "HBr", "note": "Its own record lists a doubt. Its path ends as Br (on 2 La) + H (on 1 OH). It's to the lowest product found, which is at another bond or site than the path. The path's own is -1.80 eV in r²SCAN+rVV10. The lowest product also has La55–O82, O65–La77 and La75–O91 parted, which its energy includes.", "HSE06-D3(BJ)": -2.5, "rev-vdW-DF2": -2.12, "RPBE": -1.55}, {"member": "HCl", "note": "Its own record lists a doubt. Its path ends as Cl (on 2 La) + H (on 1 OH). It's to the lowest product found, which is at another bond or site than the path. The path's own is -1.60 eV in r²SCAN+rVV10. The lowest product also has O65–La81 formed, and La55–O82, O65–La77 and La81–O102 parted, which its energy includes.", "HSE06-D3(BJ)": -2.32, "rev-vdW-DF2": -2.04, "RPBE": -1.52}, {"member": "HF", "note": "Its own record lists a doubt. Its path ends as F (on 1 La) + H (on 1 OH), with the surface's La73–O102 parted. It's to the lowest product found, which is at another bond or site than the path. The path's own is -1.19 eV in r²SCAN+rVV10. The lowest product also has O65–La81 formed, and La55–O82, O65–La77 and La81–O102 parted, which its energy includes.", "HSE06-D3(BJ)": -1.79, "rev-vdW-DF2": -1.71, "RPBE": -1.27}]}]}